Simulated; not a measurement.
{"formula": "KGd(CO3)F2", "space_group": "Fddd", "property": "magnetic ground state among collinear orders", "method": {"name": "r²SCAN", "program": "dft", "known_error": "On compounds whose moments are Gd's in our tests, it told rightly whether a magnet has a net moment or is an antiferromagnet in 74 of 88, and gave a net moment to 14 of the 68 antiferromagnets. Its competing phases and elements may have used one too. Put on one zero, their energies agreed within 0.13 meV per atom in nine of ten, but about one magnetic run in fifty ended in another state."}, "notes": ["The moments are spins alone, and a site's is that within a sphere whose radius is about 0.4 of its atom's shortest bond.", "The gap in r²SCAN is typically 20 to 30% too narrow, by our tests."], "caution": "Some of these results are doubtful; see the notes after them.", "values": {"magnetic_order": "ferromagnetic", "kind_of_order_is_decided_in_this_method": false, "net_moment_μB_per_formula_unit": 7.0, "magnetisation_T": 0.77, "site_moments_μB": {"Gd": 6.86}, "list_of_orders": [{"order": "spins opposed in none of the Gd–Gd pairs at 3.80 Å, all at 4.07 Å and half at 5.88 Å", "energy_meV_per_magnetic_atom": -0.1}, {"order": "spins opposed in all of the Gd–Gd pairs at 3.80 Å, all at 4.07 Å and all at 5.88 Å", "energy_meV_per_magnetic_atom": 0.0}, {"order": "spins opposed in none of the Gd–Gd pairs at 3.80 Å, none at 4.07 Å and all at 5.88 Å", "energy_meV_per_magnetic_atom": 0.0}, {"order": "spins opposed in none of the Gd–Gd pairs at 3.80 Å, none at 4.07 Å and half at 5.88 Å", "energy_meV_per_magnetic_atom": 0.0}, {"order": "parallel spins", "energy_meV_per_magnetic_atom": 0}]}, "structure": {"origin_choice": 2, "cell": {"a": 6.992, "b": 11.133, "c": 21.879}, "sites": [["K", "16g", 0.125, 0.125, 0.0428], ["Gd", "16f", 0.125, 0.4423, 0.125], ["C", "16g", 0.125, 0.125, 0.503], ["O", "16g", 0.125, 0.125, 0.5625], ["O", "32h", 0.035, 0.3755, 0.0255], ["F", "32h", 0.0605, 0.0197, 0.8909]], "relaxed_in": "r²SCAN", "starting_structure": "a measured one from the Crystallography Open Database"}, "ground_state": {"method": "r²SCAN", "program": "dft", "energy_above_hull_meV_per_atom": 0}, "notes_on_the_results": {"notes": ["By their coarse meshes of k-points, the list's energies can be several meV off.", "The lowest orders that were compared lie within 1 meV per magnetic atom of each other, so in this method the crystal would order only below about 10 K, if at all, unless other pairs of spins couple more strongly.", "The magnetic order is undecided, since the lowest states are too close to rank with confidence. One of them has opposed spins and no net moment, and the values are for another.", "This is the lowest state found from ten collinear starts. The list's distances and energies, per Gd, are from rougher runs with fewer k-points, on the structure relaxed from parallel spins. The differences below zero are too small for those runs to tell, and weren't followed up. The gap depends on the order: in r²SCAN and on the same k-points, another state, with opposed spins and no net moment, has a gap that is 0.11 eV wider. The list leaves out further states, from 0.0 up."]}}